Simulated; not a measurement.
{"material": "an amorphous solid of 12.2% Sc₂O₃, 22.0% Al₂O₃, 65.8% SiO₂ by moles", "nominal_atomic_percent": {"Al": 11.94, "O": 63.57, "Sc": 6.61, "Si": 17.87}, "how_its_cells_were_made": "The learned potential PET-MAD-S 1.6 cooled 6 melts of about 99 atoms (starting temperature 3700 to 4200 K) at 81 to 93 K/ps, with its pressure corrected to DFT's, to 45% of their starting temperature, and then to 300 K in a few ps. VASP, in r²SCAN+rVV10 without spin, then relaxed each glass's atoms and volume at 0 K. Springs kept the hot anions from pairing. So fast a quench leaves more disorder than a real glass has, and the composition may really crystallise or unmix.", "cell": "Number 1 of 6. One cell's values scatter about the glass's.", "atoms_in_the_cell": {"Al": 12, "O": 63, "Sc": 6, "Si": 18}, "structure": {"method": "A learned potential's quench, last relaxed in r²SCAN+rVV10 by our DFT code.", "cubic_cell_side_angstrom": 10.865, "positions_angstrom": {"Al": [[5.12, 6.31, 10.82], [8.47, 1.59, 9.97], [3.27, 2.54, 8.34], [6.4, 9.5, 5.5], [5.79, 8.69, 1.43], [10.13, 5.47, 5.14], [5.51, 6.82, 7.83], [7.38, 2.08, 4.98], [4.48, 0.77, 4.33], [3.57, 6.05, 4.21], [0.4, 3.61, 7.03], [8.86, 9.6, 0.57]], "O": [[0.81, 1.16, 10.13], [10.12, 8.65, 1.38], [2.99, 0.37, 0.45], [3.56, 2.99, 6.7], [0.3, 5.42, 9.44], [7.95, 2.56, 3.41], [5.73, 8.15, 3.1], [10.45, 6.76, 3.99], [1.93, 8.49, 1.39], [0.67, 9.13, 3.6], [9.76, 2.87, 9.92], [0.37, 5.43, 6.74], [0.17, 5.84, 1.26], [2.44, 9.4, 6.86], [1.66, 7.27, 8.13], [6.72, 7.73, 5.43], [1.1, 3.08, 5.6], [9.89, 4.28, 3.94], [5.34, 5.75, 4.19], [4.44, 0.24, 2.7], [4.65, 10.0, 5.37], [5.78, 4.69, 0.16], [7.61, 9.68, 6.82], [7.16, 7.28, 8.42], [5.3, 10.1, 0.51], [5.01, 2.0, 0.82], [9.25, 0.19, 2.96], [8.42, 1.1, 5.94], [8.62, 6.41, 10.69], [5.34, 5.41, 6.95], [6.92, 10.51, 4.18], [0.61, 10.85, 1.66], [3.28, 4.35, 4.69], [7.94, 0.81, 8.57], [9.18, 0.52, 0.43], [4.29, 7.43, 1.07], [9.59, 3.42, 7.07], [7.79, 4.65, 8.5], [8.71, 5.77, 6.21], [2.66, 6.26, 2.78], [7.13, 2.65, 10.43], [10.28, 2.42, 2.08], [4.66, 8.31, 7.27], [6.45, 7.54, 0.12], [7.58, 9.44, 1.79], [10.0, 7.46, 8.22], [2.41, 6.14, 0.11], [3.34, 7.54, 5.1], [8.4, 8.99, 9.94], [3.03, 0.88, 8.72], [1.26, 3.67, 0.1], [8.89, 8.82, 4.07], [1.34, 3.07, 8.46], [7.73, 6.44, 3.22], [7.24, 3.61, 5.99], [8.7, 4.37, 1.57], [10.05, 10.56, 7.56], [4.53, 3.14, 9.35], [1.76, 9.62, 9.5], [10.46, 8.37, 6.0], [2.97, 1.59, 4.55], [5.62, 1.95, 4.95], [4.5, 6.8, 9.27]], "Sc": [[3.17, 8.3, 8.78], [5.24, 4.06, 5.67], [8.23, 4.45, 10.41], [8.5, 7.77, 6.83], [0.54, 9.21, 7.65], [9.3, 6.31, 2.01]], "Si": [[2.74, 7.08, 1.44], [5.53, 3.09, 10.61], [7.73, 7.54, 9.94], [8.54, 0.18, 7.22], [0.53, 2.72, 9.89], [6.42, 6.96, 3.95], [9.15, 3.4, 2.82], [0.66, 9.26, 1.98], [0.33, 6.38, 8.13], [1.02, 5.29, 0.06], [4.46, 0.48, 1.13], [8.1, 9.98, 3.26], [8.27, 4.33, 7.02], [2.66, 2.95, 5.3], [2.18, 0.27, 9.94], [10.4, 8.32, 4.41], [10.13, 0.87, 1.8], [3.67, 8.8, 6.02]]}}, "density": {"method": "The volume that VASP's r²SCAN+rVV10 gave after the learned potential's quench.", "known_error": "It was 4% from the measured density (root mean square) in 45 oxide glasses and dense films.", "g_per_cm3": 2.73}, "thermal_conductivity": {"method": "Calculated by the harmonic theory of Allen and Feldman, in r²SCAN+rVV10 without spin, by our plane-wave PAW DFT code. That relaxed the cell's atoms again at its volume, to 0.003 eV/Å, and found its force constants by perturbation theory, at 500 eV and Γ. They were interpolated to 4×4×4 wavevectors, with the long-ranged forces of the Born charges. A mode's diffusivity sums its couplings to the others by the heat flux, and we gave that sum's delta function a Gaussian's standard deviation of 1.5 meV, which is four spacings of the lower half of the modes. The modes have Bose–Einstein statistics, and the structure is frozen at every temperature. Anharmonicity, the long free paths of sound waves, any electrons' heat and a film's interfaces are left out.", "known_error": "It usually reads low, and it failed its check on films. For about 55 bulk oxide glasses at room temperature, it gave a median 0.8 of the measured value, and 0.65 to 1.1 for eight in ten. About a quarter of those were measured as diffusivities, which we multiplied by our own heat capacities. For 19 oxide and nitride films the median was 0.8 too, but that range was 0.5 to 1.6, and it predicted the changes between one laboratory's films no better than assuming none. In–Zn and In–Ga–Zn oxides read 0.45 to 0.75, and no oxide of Hf or Zr could be checked. Other temperatures are nearly unchecked, and the cold values can be much lower still, as Si₃N₄'s was at 100 K.", "at_300_k_w_per_m_k": 0.923, "along_x_y_and_z_at_300_k_w_per_m_k": [0.872, 0.979, 0.918], "by_temperature_w_per_m_k": {"100 K": 0.438, "150 K": 0.626, "200 K": 0.758, "250 K": 0.853, "300 K": 0.923, "400 K": 1.02, "500 K": 1.08, "600 K": 1.11}}, "dielectric_response": {"method": "Perturbation theory in r²SCAN+rVV10 by our DFT code, on a shifted 2×2×2 mesh, with the ions' part from the harmonic modes at Γ. One soft mode can dominate that part in a cell.", "known_error": "These weren't themselves checked against measurements. In 356 oxide cells both constants were a median 2% above those of a method in VASP, whose static constant erred by about 25% against measured oxides. That one was 1.6 to 1.8 times too high for five of nine films with much La or Zr, and only 0.4 to 0.6 of the four highest measured constants, those of Nb₂O₅, SrTa₂O₆, LaLuO₃ and a bismuth borate.", "electronic_dielectric_constant": 2.63, "static_dielectric_constant": 7.54, "mean_born_charges_e": {"Al": 2.79, "O": -1.78, "Sc": 3.48, "Si": 3.22}}, "run_times": ["r²SCAN+rVV10 relaxation, perturbation theory with a field and Allen–Feldman sums in our DFT code (99 atoms): 389 s on 16 vCPUs (AMD EPYC)."]}